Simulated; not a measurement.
{"formula": "RbHSO4", "space_group": "Pc", "property": "Bader charges", "method": {"name": "r²SCAN, with Bader's analysis of the density", "program": "our DFT code", "known_error": "In our tests on over 100 crystals, our DFT code's and VASP's mean charges of an element differed by 0.01 e in the median, and by about 0.3 e at most, in perchlorates, where our DFT code's match a calculation with all the electrons."}, "notes": ["Sites are numbered by element in the order of the structure's list, and are given only where an element's atoms differ by 0.05 e or more.", "A Bader charge is not an oxidation state: in a salt it's usually smaller, and in an alloy it also counts how the atoms share the space.", "Our own script averages the atoms' charges, and gives any maximum of the density on a bond between two like atoms of a non-metal or metalloid to those atoms.", "The remaining notes are on the crystal's structure and ground state.", "The gap in r²SCAN is typically 20 to 30% too narrow, by our tests."], "values": {"mean_charges_e": {"Rb": 0.92, "H": 0.67, "S": 4.04, "O": -1.41}, "charges_of_unlike_sites_e": {"O1": -1.34, "O2": -1.43, "O3": -1.43, "O4": -1.34, "O5": -1.42, "O6": -1.43, "O7": -1.43, "O8": -1.32, "O9": -1.44, "O10": -1.43, "O11": -1.43, "O12": -1.43, "O13": -1.34, "O14": -1.43, "O15": -1.43, "O16": -1.42}, "mean_basin_volumes_Å3": {"Rb": 26.3, "H": 1.4, "S": 3.7, "O": 17.6}}, "structure": {"cell": {"a": 14.347, "b": 4.585, "c": 14.774, "beta": 120.9}, "sites": [["Rb", "2a", 0, 0.0139, 0], ["Rb", "2a", 0.2508, 0.4184, 0.3296], ["Rb", "2a", 0.5001, 0.1557, 0.7511], ["Rb", "2a", 0.7466, 0.4088, 0.579], ["H", "2a", 0.0035, 0.4313, 0.3046], ["H", "2a", 0.246, 0.0214, 0.0222], ["H", "2a", 0.4974, 0.4032, 0.0653], ["H", "2a", 0.7553, 0.0144, 0.2772], ["S", "2a", 0.2527, 0.4548, 0.0855], ["S", "2a", 0.4991, 0.0201, 0.9874], ["S", "2a", 0.7475, 0.4455, 0.3338], ["S", "2a", 0.997, 0.0084, 0.743], ["O", "2a", 0.0398, 0.2364, 0.3313], ["O", "2a", 0.0908, 0.0946, 0.7362], ["O", "2a", 0.1567, 0.4726, 0.5906], ["O", "2a", 0.215, 0.2211, 0.9947], ["O", "2a", 0.2911, 0.2993, 0.5492], ["O", "2a", 0.3397, 0.3263, 0.1823], ["O", "2a", 0.4004, 0.0961, 0.8892], ["O", "2a", 0.4972, 0.1922, 0.0797], ["O", "2a", 0.5011, 0.2828, 0.5177], ["O", "2a", 0.5973, 0.1054, 0.9883], ["O", "2a", 0.6596, 0.3179, 0.3426], ["O", "2a", 0.7105, 0.3031, 0.7617], ["O", "2a", 0.7831, 0.2167, 0.2775], ["O", "2a", 0.8438, 0.4912, 0.9354], ["O", "2a", 0.9096, 0.1176, 0.146], ["O", "2a", 0.9586, 0.2433, 0.7838]], "relaxed_in": "r²SCAN", "starting_structure": "a calculated one from the Materials Project"}, "ground_state": {"method": "r²SCAN", "program": "our DFT code", "energy_above_hull_meV_per_atom": 0, "magnetic_order": "none"}, "notes_on_the_results": {"notes": ["The basins leave out 2% of the cell, where the density is under 0.001 electrons per bohr³."]}, "run_times": {"this_property": ["Our DFT code, r²SCAN single point with Bader charges (56 atoms, 48 k-points): 62 s on 16 vCPUs (Intel Xeon)."]}}